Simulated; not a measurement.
{"material": "amorphous SiO₂/largely crystalline HfO₂ with an oxide layer of 75% Sr and 25% Sn", "family": "dipole layers between amorphous silica and largely crystalline hafnia", "design": {"dopant": "Sr", "codopant": "Sn", "share": 25}, "added_cations_1e14_per_cm2": {"Sn": 1.81, "Sr": 5.44}, "method": "Learned potentials made this structure. NEP89 quenched the two films, and PET-MAD relaxed them, and then, with every mass set to 25 u, melted the middle of the stack at 5000 K, held it at 3200 K for 4.5 ps, cooled it to 1400 K in 9 ps and then to 100 K, and relaxed it. r²SCAN at 500 eV (PAW, Γ point, dipole correction) then relaxed it for up to 12 steps, towards 0.12 eV/Å. Atoms tagged 0 stayed where the potentials put them, and those tagged 2 moved as one body. The undoped stacks' and crystalline oxides' values were calculated beforehand in the DFT code, with the same PAW files. A threshold shift is the vacuum step of a blank, which is the same stack with a layer of HfO₂, less this stack's.", "check_against_measurements": "This method missed its check: for six elements, differences between mean shifts were 0.32 V off, where 0.25 was allowed and predicting no change gives 0.44. That supports a large change's direction, and not its size. The other quantities are unchecked. No measured shift was compared for Sn. Measured with Sr alone, in other stacks: the most negative of five caps of unknown dose (Kirsch et al., Applied Physics Letters, 2008), whose shifts were 0.25 to 0.6 V in size (Sivasubramani et al., VLSI Symposium 2007).", "limits": "There is no silicon channel, gate metal or fixed charge, and the layer was put at the interface by hand. The potentials have no explicit long-range electrostatics. PET-MAD's energies favour large dipoles more than r²SCAN's do, so it probably exaggerates differences between layers. The slab's free faces can set its gap. The melt's height is fixed by an assumed volume for each oxide, which the added thickness mostly repeats.", "note": "This is one small glass. Its step scatters from glass to glass by 0.6 to 1.2 V, depending on the layer, so only the mean of many is a prediction. A state's shares are as the DFT code divides it among the atoms, and another division would give other shares.", "zero_of_the_shifts": "The blank only adds HfO₂ to HfO₂, which should shift nothing, yet its vacuum step lies 0.26 ± 0.05 V from that of the stack with no layer, for an unknown cause. So the zero of these shifts is unsure by about that much, and those from the blank were mostly more negative than the measured ones.", "threshold_shift_of_all_cells_V": {"mean": -0.89, "standard_error": 0.088, "cells": 121, "mean_from_the_stack_with_no_layer": -0.623}, "r2SCAN": {"vacuum_step_hafnia_less_silica_eV": -1.526, "slab_gap_eV": 3.511, "highest_filled_state_shares": {"Si": 0.02, "O": 0.94, "Hf": 0.0, "Sn": 0.01, "Sr": 0.02}, "lowest_empty_state_shares": {"Si": 0.02, "O": 0.6, "Hf": 0.07, "Sn": 0.24, "Sr": 0.07}, "threshold_shift_V": -0.315, "largest_force_left_eV_per_angstrom": 0.066, "dopants": {"Sn": {"effective_coordination_number": 4.53, "oxygen_bond_angstrom": 2.015, "share_of_its_oxygens_on_Si": 0.25, "share_of_its_oxygens_on_Hf": 0.5}, "Sr": {"effective_coordination_number": 4.98, "oxygen_bond_angstrom": 2.503, "share_of_its_oxygens_on_Si": 0.48, "share_of_its_oxygens_on_Hf": 0.52}}, "Si_O_Si_bridges": 43, "oxygens_on_one_Si": 10, "O_O_bonds": 0}, "structure_from_the_learned_potentials": {"cell_angstrom": [10.5, 10.5, 29.0], "elements": "Si O O O O Si Si O O O Si O Si O O Si Si O Si Si O O O O O O O Si O O Si O O O O O O O Si O Si Si O O Si O Si O O O O Si O O O O Si O O O Si O O Si O O Si O O Si Si Si O O O O Hf O O Hf Hf O O O O O Hf O O O O O Hf O O O Hf O O O O O O Hf O O Hf Hf Hf O O O O O Hf O O Hf Hf Hf O O Hf O O Hf O O O O Hf Hf O O Hf O Hf O Hf Hf O Hf Hf O O O O Sn O O Sr Sn Sr Sr O Sr O O O Sr Sr O", "tags": "111110100100100011010101010011010011110010011010100100100001111001011011112111211211121112121122212211112122121221111112222221212122112222122222111111111111111111", "positions_angstrom": [[7.263, 0.075, 12.081], [8.361, 7.894, 10.153], [1.476, 6.396, 11.934], [5.266, 6.537, 15.402], [7.391, 0.77, 10.616], [1.683, 9.349, 5.786], [9.242, 6.722, 9.489], [3.358, 4.165, 8.382], [4.925, 0.256, 5.544], [6.84, 3.729, 16.32], [9.61, 0.079, 5.971], [5.833, 0.377, 8.011], [4.375, 1.09, 12.776], [0.012, 7.313, 8.663], [5.95, 8.423, 5.215], [5.747, 9.278, 8.281], [7.614, 2.254, 9.807], [9.97, 8.514, 16.9], [7.364, 8.308, 6.059], [4.768, 3.059, 10.574], [2.105, 6.207, 7.63], [0.606, 4.043, 12.379], [8.967, 1.576, 5.793], [5.9, 0.436, 12.907], [4.511, 8.769, 7.335], [5.762, 8.762, 9.816], [7.072, 8.589, 7.642], [4.584, 9.181, 5.741], [8.615, 0.436, 12.932], [3.337, 0.369, 11.739], [1.116, 0.447, 8.092], [4.597, 4.665, 10.854], [8.209, 4.13, 6.483], [3.106, 8.949, 5.063], [8.375, 4.992, 13.997], [4.032, 6.846, 12.296], [6.082, 2.824, 9.678], [3.736, 1.286, 14.22], [8.014, 2.541, 6.715], [8.266, 6.064, 8.383], [5.188, 5.702, 11.986], [0.682, 6.831, 7.258], [0.907, 7.991, 6.18], [0.678, 0.328, 12.028], [6.865, 8.012, 10.764], [1.533, 2.036, 8.077], [10.24, 0.133, 13.374], [8.243, 2.182, 8.287], [1.478, 4.805, 9.846], [2.145, 10.183, 7.098], [6.48, 2.259, 6.307], [1.937, 10.276, 11.164], [10.131, 0.107, 7.528], [10.202, 5.732, 6.602], [7.178, 8.946, 12.051], [7.892, 6.78, 5.89], [8.597, 5.654, 6.834], [3.987, 2.076, 7.117], [8.492, 9.428, 5.651], [9.765, 5.835, 10.771], [9.466, 6.99, 16.526], [3.229, 6.727, 9.849], [8.528, 3.181, 10.666], [5.31, 1.259, 6.748], [0.48, 10.253, 5.092], [3.576, 2.225, 9.816], [3.064, 2.584, 8.315], [1.481, 10.474, 9.612], [2.226, 8.696, 11.364], [2.675, 5.5, 8.95], [2.769, 7.2, 11.345], [0.71, 5.112, 11.223], [6.407, 6.56, 11.282], [4.978, 2.942, 18.662], [1.964, 9.326, 22.123], [7.093, 2.882, 20.274], [7.353, 9.938, 18.275], [1.848, 8.204, 18.2], [8.962, 9.326, 22.121], [3.524, 9.462, 18.48], [1.992, 6.787, 19.743], [3.714, 9.0, 23.936], [3.659, 0.469, 20.24], [1.969, 5.56, 18.112], [0.192, 0.154, 20.325], [1.96, 1.354, 21.921], [0.39, 4.133, 18.379], [9.59, 6.051, 17.911], [0.302, 7.912, 20.136], [5.463, 4.075, 22.121], [1.85, 0.181, 18.261], [8.964, 4.078, 22.125], [5.373, 6.664, 19.765], [7.233, 0.186, 20.275], [3.713, 1.308, 23.876], [0.212, 6.56, 23.886], [3.715, 10.439, 22.405], [7.26, 5.692, 20.069], [7.213, 6.558, 23.881], [1.964, 4.078, 22.12], [0.254, 5.413, 20.24], [0.457, 3.356, 16.621], [5.263, 0.061, 18.341], [5.583, 1.432, 19.823], [0.216, 3.748, 23.935], [8.599, 8.512, 19.126], [5.463, 7.854, 23.511], [0.212, 10.441, 22.406], [6.867, 3.893, 18.44], [7.212, 3.749, 23.937], [0.118, 2.664, 19.895], [0.212, 9.002, 23.934], [8.961, 1.355, 21.925], [2.288, 3.093, 18.836], [3.613, 4.326, 17.938], [5.65, 4.907, 13.283], [3.639, 3.574, 16.205], [8.8, 1.796, 19.776], [9.128, 6.719, 19.822], [8.962, 7.855, 23.512], [8.964, 6.606, 21.927], [3.714, 6.558, 23.883], [5.462, 2.603, 23.511], [5.461, 1.354, 21.925], [0.213, 1.308, 23.878], [1.773, 1.459, 19.84], [7.211, 9.0, 23.936], [4.008, 8.898, 16.591], [5.461, 6.602, 21.928], [5.417, 5.423, 18.17], [8.963, 2.603, 23.511], [1.962, 7.856, 23.515], [8.862, 3.52, 18.445], [7.852, 6.946, 16.069], [0.214, 5.193, 22.412], [5.464, 9.325, 22.119], [3.714, 5.192, 22.41], [7.214, 1.307, 23.882], [0.109, 9.331, 18.682], [7.214, 5.19, 22.41], [1.962, 6.606, 21.93], [1.963, 2.603, 23.507], [7.214, 10.441, 22.408], [3.713, 3.749, 23.935], [6.095, 8.075, 18.432], [7.141, 1.643, 18.127], [10.467, 1.405, 14.35], [5.889, 8.071, 16.394], [10.484, 9.163, 13.931], [10.487, 6.53, 15.379], [9.046, 2.038, 16.314], [6.738, 5.259, 14.978], [9.517, 7.0, 13.223], [1.87, 3.057, 14.592], [4.77, 2.494, 12.075], [1.66, 8.277, 15.594], [6.922, 9.766, 16.303], [9.251, 0.407, 18.206], [3.765, 8.003, 19.865], [9.016, 3.058, 12.823], [5.151, 1.607, 16.197], [3.715, 5.468, 20.228]]}, "structure_after_r2SCAN": {"cell_angstrom": [10.5, 10.5, 29.0], "elements": "Si O O O O Si Si O O O Si O Si O O Si Si O Si Si O O O O O O O Si O O Si O O O O O O O Si O Si Si O O Si O Si O O O O Si O O O O Si O O O Si O O Si O O Si O O Si Si Si O O O O Hf O O Hf Hf O O O O O Hf O O O O O Hf O O O Hf O O O O O O Hf O O Hf Hf Hf O O O O O Hf O O Hf Hf Hf O O Hf O O Hf O O O O Hf Hf O O Hf O Hf O Hf Hf O Hf Hf O O O O Sn O O Sr Sn Sr Sr O Sr O O O Sr Sr O", "tags": "111110100100100011010101010011010011110010011010100100100001111001011011112111211211121112121122212211112122121221111112222221212122112222122222111111111111111111", "positions_angstrom": [[7.231, 0.171, 12.053], [8.359, 7.91, 10.156], [1.421, 6.485, 11.877], [5.253, 7.042, 15.123], [7.269, 0.833, 10.571], [1.683, 9.349, 5.786], [9.23, 6.735, 9.478], [3.358, 4.165, 8.382], [4.925, 0.256, 5.544], [6.808, 4.183, 16.188], [9.61, 0.079, 5.971], [5.833, 0.377, 8.011], [4.392, 1.195, 12.74], [0.012, 7.313, 8.663], [5.95, 8.423, 5.215], [5.747, 9.278, 8.281], [7.578, 2.299, 9.778], [9.916, 8.927, 16.748], [7.364, 8.308, 6.059], [4.79, 3.129, 10.51], [2.105, 6.207, 7.63], [0.59, 4.108, 12.369], [8.967, 1.576, 5.793], [5.867, 0.448, 12.912], [4.511, 8.769, 7.335], [5.762, 8.798, 9.825], [7.072, 8.589, 7.642], [4.584, 9.181, 5.741], [8.583, 0.635, 12.839], [3.343, 0.449, 11.737], [1.116, 0.447, 8.092], [4.561, 4.725, 10.832], [8.209, 4.13, 6.483], [3.106, 8.949, 5.063], [8.285, 5.427, 13.807], [3.974, 6.916, 12.259], [6.082, 2.95, 9.572], [3.734, 1.534, 14.148], [8.014, 2.541, 6.715], [8.266, 6.064, 8.383], [5.129, 5.778, 11.965], [0.682, 6.831, 7.258], [0.907, 7.991, 6.18], [0.691, 0.522, 11.985], [6.867, 8.067, 10.777], [1.533, 2.036, 8.077], [10.202, 0.395, 13.307], [8.243, 2.182, 8.287], [1.482, 4.818, 9.855], [2.145, 10.183, 7.098], [6.48, 2.259, 6.307], [1.932, 10.375, 11.17], [10.131, 0.107, 7.528], [10.202, 5.732, 6.602], [7.237, 9.029, 12.033], [7.892, 6.78, 5.89], [8.597, 5.654, 6.834], [3.987, 2.076, 7.117], [8.492, 9.428, 5.651], [9.734, 5.838, 10.748], [9.388, 7.417, 16.373], [3.183, 6.779, 9.824], [8.5, 3.195, 10.656], [5.31, 1.259, 6.748], [0.48, 10.253, 5.092], [3.595, 2.246, 9.813], [3.064, 2.584, 8.315], [1.49, 10.485, 9.606], [2.193, 8.786, 11.4], [2.675, 5.5, 8.95], [2.722, 7.285, 11.305], [0.688, 5.165, 11.207], [6.367, 6.634, 11.298], [4.927, 3.442, 18.505], [1.899, 9.845, 21.942], [7.034, 3.357, 20.103], [7.282, 10.41, 18.1], [1.79, 8.688, 18.03], [8.897, 9.845, 21.94], [3.46, 9.946, 18.295], [1.929, 7.269, 19.559], [3.649, 9.519, 23.754], [3.593, 0.957, 20.058], [1.91, 6.049, 17.911], [0.126, 0.647, 20.142], [1.894, 1.872, 21.74], [0.325, 4.604, 18.208], [9.498, 6.495, 17.765], [0.24, 8.401, 19.947], [5.398, 4.593, 21.94], [1.786, 0.671, 18.072], [8.899, 4.597, 21.944], [5.307, 7.153, 19.581], [7.162, 0.664, 20.099], [3.648, 1.826, 23.694], [0.147, 7.078, 23.705], [3.65, 10.958, 22.224], [7.19, 6.172, 19.9], [7.148, 7.077, 23.7], [1.899, 4.596, 21.939], [0.199, 5.909, 20.063], [0.409, 3.765, 16.483], [5.197, 0.539, 18.158], [5.517, 1.916, 19.645], [0.151, 4.267, 23.753], [8.535, 8.998, 18.967], [5.398, 8.372, 23.33], [0.147, 10.96, 22.225], [6.817, 4.392, 18.301], [7.147, 4.267, 23.755], [0.062, 3.149, 19.723], [0.147, 9.52, 23.753], [8.896, 1.873, 21.743], [2.231, 3.586, 18.686], [3.554, 4.798, 17.764], [5.551, 5.004, 13.29], [3.592, 4.008, 16.051], [8.744, 2.273, 19.603], [9.063, 7.214, 19.654], [8.897, 8.373, 23.331], [8.899, 7.124, 21.746], [3.649, 7.076, 23.702], [5.397, 3.121, 23.33], [5.396, 1.872, 21.744], [0.148, 1.826, 23.696], [1.71, 1.942, 19.656], [7.146, 9.518, 23.754], [3.964, 9.293, 16.452], [5.396, 7.12, 21.746], [5.347, 5.923, 17.973], [8.898, 3.121, 23.329], [1.897, 8.374, 23.334], [8.802, 3.983, 18.28], [7.777, 7.372, 15.929], [0.148, 5.712, 22.231], [5.399, 9.843, 21.938], [3.649, 5.71, 22.229], [7.149, 1.826, 23.701], [0.047, 9.812, 18.494], [7.148, 5.709, 22.228], [1.897, 7.124, 21.749], [1.898, 3.122, 23.326], [7.149, 10.96, 22.227], [3.648, 4.268, 23.754], [6.057, 8.541, 18.255], [7.072, 2.114, 17.968], [10.381, 1.691, 14.256], [5.848, 8.522, 16.214], [10.464, 9.438, 13.881], [10.398, 6.888, 15.254], [8.981, 2.487, 16.178], [6.686, 5.686, 14.846], [9.499, 7.342, 13.06], [1.839, 3.288, 14.488], [4.917, 2.532, 11.989], [1.65, 8.541, 15.489], [6.874, 10.221, 16.126], [9.183, 0.88, 18.028], [3.71, 8.492, 19.675], [8.895, 3.362, 12.811], [5.15, 2.088, 16.051], [3.649, 5.961, 20.044]]}, "run_times": ["melt and quench of 2 cells with the learned potential PET-MAD, 64 runs (162 atoms): 2,131 to 4,715 s each on 4 vCPUs (AMD EPYC, Intel Xeon).", "r²SCAN relaxation, 127 runs (162 atoms): 116 to 2,075 s each on 16 vCPUs (AMD EPYC, Intel Xeon).", "HSE06 single point, 3 runs (162 atoms): 518 to 958 s each on 16 vCPUs (AMD EPYC)."]}